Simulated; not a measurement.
{"formula": "Ca2YPt", "space_group": "Amm2", "property": "relaxed structure and formation energy", "method": {"name": "r²SCAN", "program": "our DFT code", "known_error": "On layered and molecular crystals in our tests, it missed measured formation enthalpies by 0.09 eV per atom on average, and without dispersion forces made volumes 4% too large. Its competing phases and elements may have used any of our builds. Put on one zero, their energies agreed within 0.13 meV per atom in nine of ten, but about one magnetic run in fifty ended in another state."}, "notes": ["A learned potential took the relaxation's first steps, and DFT finished it. No distortion of lower symmetry was looked for, except any that an order of spins or orbitals brings, so the crystal may be unstable against one.", "The values with spin–orbit coupling rest on a further run, with no atom moved. All the others leave it out. In our tests on six compounds, our DFT code and VASP differed by 0.01 eV per atom on average in the coupling's effect on the formation energy.", "The hull is built from a list of measured and predicted phases of these elements, in the same method. Most of those were relaxed by a learned potential and then loosely by DFT, which in a few left the potential's cell as it was.", "In our tests the cohesive energies of 22 transition metals missed by 0.4 eV per atom on average, and a compound carries its elements' errors in proportion.", "The states at the Fermi level are averaged over about 0.1 eV.", "A label such as Ca1 counts that element's sites, in the structure's order.", "The formation energy is relative to fcc Ca, hcp Y (ferromagnetic in r²SCAN, unlike the real metal; the moments lower that metal by about 40 meV per Y atom) and fcc Pt.", "Our list of phases has no other structure of this formula, so none was compared."], "caution": "Some of these results are doubtful; see the notes after them.", "structure": {"cell": {"a": 3.82, "b": 4.112, "c": 16.438}, "sites": [["Ca", "2a", 0, 0, 0], ["Ca", "2b", 0.5, 0, 0.3275], ["Y", "2a", 0, 0, 0.6787], ["Pt", "2b", 0.5, 0, 0.145]], "relaxed_in": "r²SCAN", "before_relaxation": {"source": "a calculated one from the Alexandria database", "space_group": "Amm2", "cell": {"a": 3.858, "b": 4.104, "c": 16.297}, "sites": [["Ca", "2a", 0, 0, 0], ["Ca", "2b", 0.5, 0, 0.3301], ["Y", "2a", 0, 0, 0.6819], ["Pt", "2b", 0.5, 0, 0.1455]]}}, "values": {"formation_energy_eV_per_atom": -0.622, "energy_above_hull_meV_per_atom": 75, "cohesive_energy_eV_per_atom": 4.11, "band_gap_eV": 0.0, "states_at_fermi_level_per_eV_per_atom": 0.64, "unenhanced_sommerfeld_coefficient_mJ_per_K2_per_mol_of_atoms": 1.5, "density_g_per_cm3": 4.68, "volume_Å3_per_atom": 32.28, "magnetic_order": "none", "formation_energy_with_spin_orbit_eV_per_atom": -0.602, "band_gap_with_spin_orbit_eV": 0.0, "states_at_fermi_level_with_spin_orbit_per_eV_per_atom": 0.64, "dimensions_of_bonding": 2, "is_polar": true, "nearest_neighbours_Å": {"Y–Pt": 2.86, "Ca–Pt": 3.0}, "neighbours": {"Ca1": "2 Pt at 3.05 Å (77° apart), 2 Y at 3.59 Å and 2 Ca at 3.82 Å", "Ca2": "1 Pt at 3.00 Å, 4 Y at 3.72 Å and 2 Ca at 3.82 Å", "Y": "4 Pt at 2.86 Å and 6 Ca (2 at 3.59 and 4 at 3.72 Å)", "Pt": "4 Y at 2.86 Å and 3 Ca (1 at 3.00 and 2 at 3.05 Å)"}, "shortest_distances_of_other_pairs_Å": {"Y–Y": 3.82, "Pt–Pt": 3.82}, "lowest_mixture_of_other_formulas": [{"formula": "Ca5Pt", "space_group": "Pnma", "share_of_atoms": 0.45, "formation_energy_eV_per_atom": -0.432, "structure_is_by_analogy": true}, {"formula": "Y2Pt", "space_group": "Pnma", "share_of_atoms": 0.375, "formation_energy_eV_per_atom": -0.998, "structure_is_from": "the Materials Project"}, {"formula": "Ca5Pt2", "space_group": "C2/c", "share_of_atoms": 0.175, "formation_energy_eV_per_atom": -0.738, "structure_is_from": "the Materials Project"}], "energy_above_that_mixture_meV_per_atom": 75}, "notes_on_the_results": {"notes": ["The strongest bonds, judged by their lengths, form layers, and the shortest contact between those is Ca–Ca at 3.99 Å.", "No lower state came from starting with parallel or opposed spins.", "The Ca–Ca contact of 3.99 Å isn't counted as a bond, but is at most 5% longer than the bonds in Ca metal, so the crystal's bonding may well be three-dimensional after all."]}, "run_times": {"relaxation_and_ground_state": ["The learned potential PET-MAD, first guess at the structure, which DFT may not use (4 atoms): 18 s on 4 vCPUs (AMD EPYC).", "Our DFT code, r²SCAN single point, 10 runs: from 11 s (4 atoms, 270 k-points, light settings) to 65 s (8 atoms, 160 k-points, spin-polarised, light settings) on 4 vCPUs, summing to 4.0 min.", "Our DFT code, r²SCAN single point, 3 runs (8 atoms, spin-polarised, light settings): from 31 s (192 k-points) to 51 s (168 k-points) on 16 vCPUs, summing to 1.9 min.", "Our DFT code, r²SCAN relaxation (4 atoms, 270 k-points, 6 steps): 27 s on 4 vCPUs (Intel Xeon).", "Our DFT code, r²SCAN relaxation (4 atoms, 1,536 k-points, 4 steps): 13 s on 16 vCPUs (AMD EPYC).", "Our DFT code, r²SCAN single point with band energies (4 atoms, 320 k-points, bands at 286 k-points): 26 s on 4 vCPUs (Intel Xeon).", "Our DFT code, r²SCAN single point with density of states (4 atoms, 1,280 k-points): 61 s on 4 vCPUs (Intel Xeon).", "Our DFT code, r²SCAN+SOC single point with density of states (4 atoms, 1,280 k-points): 36 s on 16 vCPUs (AMD EPYC).", "Together these used 68 vCPU-minutes."]}}